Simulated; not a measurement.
{"molecule": "ZnMe2(SMe2)", "what": "The cross section and rate for the ionisation of (dimethyl sulfide)dimethylzinc by electrons, with its polarisability, in the gas", "formula": "C4H12SZn", "ligands": {"Me": "methyl", "SMe2": "dimethyl sulfide"}, "about": "Each species is calculated as one molecule in vacuum, in its lowest form found. Molecules are chosen to fill series, and some have never been made.", "series": ["The ions of Zn(SMe2)X2, in the gas", "The ions of ZnMe2L (L neutral), in the gas"], "method": {"structure": "The lowest form found of the neutral, a singlet, from starts that the learned potential OrbMol-v2 proposed. It was relaxed in ωB97X-D3(BJ), in PySCF.", "cross_section": "The binary-encounter-Bethe (BEB) model of Kim and Rudd (Phys. Rev. A 50, 3954), a formula with no fitted constant, on the binding and kinetic energies of Hartree–Fock orbitals from PySCF 2.15.1. Those are in def2-TZVP. The level with the largest share (99%) of the orbital that ωB97X-D3(BJ)'s ion lacks is moved to ωB97M-V's vertical ionisation energy, as is any that lies above that, and the others keep Hartree–Fock's energies, which are often too deep. The rates depend strongly on those levels, so they're rougher than the peak. It's the total over all the ions that a collision gives, but leaves out excitation followed by autoionisation. Orbitals of like energies are listed together. Atoms beyond Ne have that basis uncontracted, and SBKJC core potentials, after Huo and Kim (Chem. Phys. Lett. 319, 576). Ionisation from those cores is left out.", "on_G₀W₀'s_levels": "The same sum, on ωB97X-D3(BJ)'s orbitals in that basis, with their binding energies from PySCF's G₀W₀ (density-fitted, by analytic continuation), and with no level moved. Each estimates a band of the photoelectron spectrum, without spin–orbit coupling, though beyond about 20 eV a real band often breaks up into satellites. Levels that DFT puts deeper than 40 eV only keep DFT's energies, and are marked so. A level's make-up is Löwdin's, in the free atoms' orbitals.", "dipole_and_polarisability": "ωB97M-V without its VV10 term, in PySCF, with all electrons in x2c-TZVPPall and diffuse functions. The polarisability is the electronic part alone, from the dipole in small static fields."}, "checks_against_measurements": ["On 13 measured peak cross sections of main-group molecules (etchants, CO2 and halides of Si, Ga, Ge and Sn), BEB on Hartree–Fock's levels is off by a mean of 1.54 Å² (20.6%), and it misses the limits that were set beforehand (20% in values, 50% in their differences, and 85% of those with the right sign). Its mean signed error is -9.8%, and its largest is 3.71 Å². Its differences between related molecules are 38% off, and 10 of the 11 that are clearly not zero have the right sign. On those 13, BEB on G₀W₀'s levels is off by 22.7%, and misses the limits too. On 7 more (alcohols, oxides of nitrogen and C2H2), which are too few to judge, the two are off by 12.5% and 20.6%, or 16.1% and 19.5% with a rough value for SiMe4.", "The rates, and the cross sections away from the peak, aren't checked.", "On 240 measured photoelectron bands up to 20 eV, of 50 small closed-shell molecules with no metal (matched in order), G₀W₀ is off by a mean of 0.24 eV (1.6%) and at most 1.0 eV, which passes the limit of 3% that was set beforehand. On 58 measured first bands of closed shells, many with heavy atoms, G₀W₀ is off by a mean of 0.15 eV (1.3%) and at most 0.5 eV, which passes the limit of 3% that was set beforehand. Radicals' aren't checked.", "On 16 measured polarisabilities (of hydrides, halides, three metallocenes and OsO4), ωB97M-V is off by a mean of 0.31 Å³ (3.6%), which passes the limit of 6% that was set beforehand, as do its trends. It had no case like this one, so this counts as unchecked."], "doubts": ["Some of these results are doubtful; see the notes after them."], "vertical_ionisation_energy_eV": {"ωB97M-V": 8.73, "PBE0-D3(BJ)": 8.4, "r²SCAN-D4": 8.21, "B2GP-PLYP-D3(BJ)": 8.65, "CCSD(T)": 8.77}, "Hartree–Fock_orbitals_[binding_eV,kinetic_eV,electrons]": [[9.3, 31.3, 2, "moved to the ionisation energy"], [9.5, 32.3, 2], [11.5, 27.4, 2], [12.8, 25.0, 2], [13.6, 31.3, 4], [13.8, 25.0, 4], [14.1, 29.0, 2], [15.8, 27.3, 2], [16.2, 26.5, 2], [16.9, 24.2, 4], [20.1, 281.7, 4], [20.4, 297.9, 6], [22.6, 28.4, 2], [23.8, 33.8, 2], [24.2, 46.3, 2], [26.4, 34.0, 2], [29.6, 22.2, 2], [104.9, 151.2, 6], [157.2, 79.2, 2], [305.3, 436.0, 8]], "BEB_cross_section_Å²": {"10 eV": 0.318, "12 eV": 1.06, "15 eV": 2.84, "20 eV": 6.84, "30 eV": 12.7, "50 eV": 17.5, "70 eV": 18.5, "100 eV": 17.9, "200 eV": 14.3, "500 eV": 8.59, "1000 eV": 5.3}, "its_peak": {"eV": 73, "Å²": 18.5}, "BEB_rate_coefficient_for_Maxwellian_electrons_m³_per_s": {"kT = 2 eV": {"value": 5.7e-16, "with_the_methods'_highest_and_lowest_ionisation_energies": [5.6e-16, 6.9e-16]}, "kT = 3 eV": {"value": 4.1e-15, "with_the_methods'_highest_and_lowest_ionisation_energies": [4.1e-15, 4.6e-15]}, "kT = 5 eV": {"value": 2.5e-14, "with_the_methods'_highest_and_lowest_ionisation_energies": [2.5e-14, 2.7e-14]}, "kT = 10 eV": {"value": 1.3e-13, "with_the_methods'_highest_and_lowest_ionisation_energies": [1.3e-13, 1.3e-13]}}, "on_G₀W₀'s_levels": {"G₀W₀_levels_[binding_eV,kinetic_eV,electrons,make-up]": [[8.9, 33.5, 2, "87% C 2p"], [8.9, 38.5, 2, "62% S 3p"], [11.0, 34.0, 2, "35% C 2p, 32% S 3p"], [12.2, 28.3, 2, "39% S 3p, 29% C 2p"], [12.8, 47.5, 4, "53% C 2p, 38% H 1s"], [13.1, 26.3, 4, "57% C 2p, 38% H 1s"], [13.4, 29.8, 2, "56% C 2p, 21% H 1s"], [14.9, 32.9, 2, "59% C 2p, 36% H 1s"], [15.2, 41.8, 2, "52% C 2p, 24% H 1s"], [15.6, 175.3, 2, "54% Zn 3d, 27% C 2p"], [15.6, 271.4, 6, "89% Zn 3d"], [15.7, 125.2, 2, "38% C 2p, 36% Zn 3d"], [15.8, 200.9, 2, "63% Zn 3d, 20% C 2p"], [15.9, 141.6, 2, "43% Zn 3d, 30% C 2p"], [20.1, 26.5, 2, "31% S 3s, 24% H 1s"], [21.0, 33.9, 2, "54% C 2s, 44% H 1s"], [21.2, 38.0, 2, "51% C 2s, 39% H 1s"], [23.4, 34.9, 2, "53% C 2s, 35% H 1s"], [25.6, 22.0, 2, "37% S 3s, 33% C 2s"], [89.3, 150.6, 6, "100% Zn 3p", "DFT's"], [136.6, 78.8, 2, "99% Zn 3s", "DFT's"], [279.4, 435.6, 8, "100% C 1s", "DFT's"]], "BEB_cross_section_Å²": {"10 eV": 0.356, "12 eV": 1.12, "15 eV": 3.21, "20 eV": 7.41, "30 eV": 13.4, "50 eV": 18.3, "70 eV": 19.4, "100 eV": 19.0, "200 eV": 15.5, "500 eV": 9.49, "1000 eV": 5.9}, "its_peak": {"eV": 76, "Å²": 19.5}, "BEB_rate_coefficient_for_Maxwellian_electrons_m³_per_s": {"kT = 2 eV": 6.3e-16, "kT = 3 eV": 4.6e-15, "kT = 5 eV": 2.8e-14, "kT = 10 eV": 1.4e-13}, "agreement": "Its first level, at 8.87 eV, is 2% above ωB97M-V's vertical ionisation energy without its spin–orbit shift. Its peak is 5% above that on Hartree–Fock's levels, and its rate at kT = 3 eV is 10% above theirs."}, "in_ωB97M-V": {"dipole_moment_D": 3.11, "mean_polarisability_Å³": 15.2}, "atoms_in_ωB97X-D3(BJ)_Å": "Zn 0.000 0.000 0.000; C 1.140 1.362 -0.843; H 2.211 1.099 -0.771; H 0.915 1.497 -1.913; H 1.017 2.346 -0.356; C -1.263 -1.481 0.281; H -2.002 -1.235 1.063; H -0.745 -2.402 0.604; H -1.825 -1.733 -0.633; C 2.458 0.750 2.359; S 0.707 0.410 2.555; C 0.764 -1.284 3.147; H 2.545 1.757 1.928; H 2.971 0.724 3.331; H 2.922 0.032 1.668; H -0.274 -1.629 3.240; H 1.256 -1.336 4.129; H 1.286 -1.932 2.428", "notes_on_the_results": {"doubts": ["In B2GP-PLYP-D3(BJ), ZnMe2(SMe2)⁺ at the neutral's structure slid away from the electronic state that it started in."]}, "run_times": ["ωB97X-D3(BJ) relaxations of a neutral species, with its vibrations, and its single points in four functionals and with spin–orbit coupling, and its ions at that structure, its Hartree–Fock orbitals and its dipole in small fields, in PySCF (18 atoms): 794 s on 8 vCPUs (Intel Xeon).", "ωB97X-D3(BJ) single points of a neutral and its cation, with the neutral's Hartree–Fock orbitals and G0W0 levels, in PySCF (18 atoms): 225 s on 8 vCPUs (AMD EPYC)."]}